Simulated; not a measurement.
{"formula": "CuFe2(AsO4)2(OH)2", "space_group": "P-1", "property": "effective masses", "method": {"name": "r²SCAN+U without spin–orbit coupling or phonons, as the bare bands' conductivity masses, averaged over each edge's carriers at 300 K", "program": "The DFT code and BoltzTraP2 26.3.1"}, "notes": ["A carrier's mass is the harmonic mean over directions.", "The distance to the next band is the least at one k-point, among the states within 0.1 eV of the edge.", "The moments are held in their order, which a real crystal may have lost at 300 K. Another order, even of nearly the same energy, can halve or double a heavy mass.", "Values are capped at 50 mₑ. A heavier mass is only rough, and the interpolation's noise can make it far too light.", "These masses can depend strongly on the U, and with the same U two codes differed by a quarter in one of our tests. Real carriers in such a crystal may hop as small polarons, which are left out.", "The remaining notes are on the crystal's structure and ground state.", "r²SCAN+U can choose the wrong magnetic order, or give one to a crystal that really has none."], "caution": "Some of these results are doubtful; see the notes after them.", "structure": {"cell": {"a": 5.143, "b": 5.293, "c": 7.552, "alpha": 102.77, "beta": 104.02, "gamma": 102.44}, "sites": [["Cu", "1a", 0, 0, 0], ["Fe", "2i", 0.2267, 0.5915, 0.2237], ["H", "2i", 0.2648, 0.3369, 0.8738], ["As", "2i", 0.3182, 0.794, 0.6913], ["O", "2i", 0.0314, 0.7616, 0.772], ["O", "2i", 0.1206, 0.3327, 0.9372], ["O", "2i", 0.2085, 0.7889, 0.4629], ["O", "2i", 0.4411, 0.5295, 0.715], ["O", "2i", 0.4464, 0.911, 0.1709]], "relaxed_in": "r²SCAN+U (U = 2.5 eV on Fe)", "starting_structure": "a measured one from the Crystallography Open Database"}, "values": {"electron_mass_mₑ": "over 50", "electron_masses_by_direction_mₑ": {"at 12° from a": "over 50", "at 17° from [1−11]": "over 50", "at 18° from the normal to the ac plane": "over 50"}, "electron_density_of_states_mass_mₑ": 18, "effective_density_of_conduction_states_at_300_K_per_cm3": 1.9e+21, "distance_to_the_next_conduction_band_of_its_spin_eV": 0.37, "hole_mass_mₑ": 24, "hole_masses_by_direction_mₑ": {"at 9° from [111]": 14, "at 21° from [1−1−1]": 25, "at 14° from [01−1]": "over 50"}, "hole_density_of_states_mass_mₑ": 15, "effective_density_of_valence_states_at_300_K_per_cm3": 1.5e+21, "distance_to_the_next_valence_band_of_its_spin_eV": 0.01}, "ground_state": {"method": "r²SCAN+U", "program": "dft", "energy_above_hull_meV_per_atom": 0, "magnetic_order": "antiferromagnetic"}, "notes_on_the_results": {"notes": ["Electrons: 56 mₑ at 12° from a, 110 at 17° from [1−11] and 130 at 18° from the normal to the ac plane, with a harmonic mean of 86. Their density-of-states mass, with all bands and valleys, is 17.8 mₑ. At the edge's own wavevector, the next band of its spin lies 0.45 eV higher. Among the states within 0.1 eV of the edge, that vertical distance falls to about 0.37 eV.", "Holes: 13.6 mₑ at 9° from [111], 25.0 at 21° from [1−1−1] and 85 at 14° from [01−1], with a harmonic mean of 23.9. Their density-of-states mass, with all bands and valleys, is 15.4 mₑ. At the edge's own wavevector, the next band of its spin lies 0.13 eV lower. Among the states within 0.1 eV of the edge, that vertical distance falls to about 0.01 eV.", "HSE06 puts a band edge in another valley, so the masses may differ from these.", "The gap of these bands, 1.95 eV, is well under HSE06's, 3.90, but HSE06 can overstate the gaps of such compounds, so either may be the nearer.", "The magnetic cell is twice as large as the crystal's primitive cell. That folds the bands, so the next band can be the same one, brought from another wavevector.", "The remaining notes are on the crystal's structure and ground state.", "The crystal has moments on Cu, which has no U, and in our tests on such compounds the gap in r²SCAN+U was typically a third of HSE06's."], "on_the_method": {"known_error": "We have no test on magnets or on bands as narrow as its electrons' and holes', whose masses depend strongly on the functional and the U, and whose real carriers often hop as small polarons."}}, "run_times": {"this_property": ["r²SCAN+U single point with band energies, 5 runs (34 atoms, 112 k-points, spin-polarised): from 52 s (bands at 47 k-points) to 1.7 min (bands at 320 k-points) on 16 vCPUs (AMD EPYC), summing to 6.1 min.", "BoltzTraP2, band interpolation and Boltzmann transport (34 atoms, 16 bands, 378 irreducible k-points): 8 s on 4 vCPUs (Intel Xeon).", "Together these used 98 vCPU-minutes."]}}